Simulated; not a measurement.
{"formula": "Tl3AsS4", "space_group": "Pnma", "property": "relaxed structure and ground state", "method": {"name": "PBEsol", "program": "VASP 6.6.1", "in_general": "The crystal is relaxed with density functional theory in VASP, a plane-wave PAW code, using PBEsol, a GGA functional, with spin. DFT starts from a learned potential's guess (PET-MAD or PET-OMat) where that lies near the starting structure, and from the starting structure too where the guess goes far. A few collinear magnetic orders are tried wherever a moment survives, and the relaxation keeps the starting symmetry unless such an order lowers it. All this is at 0 K, for perfectly ordered crystals, without zero-point energy, spin–orbit coupling, a Hubbard U or long-range dispersion forces. VASP gives the energies, forces and stresses, and our own optimiser moves the atoms and the cell, with the stress corrected for the finite cutoff.", "caveats": ["Spin–orbit coupling, which is left out, may narrow this gap. In our tests on 202 insulators with thallium, pooled over methods from PBE and r²SCAN to hybrids and G₀W₀, it took 0.15 eV off the gap in the median, and up to 1.0."]}, "structure": {"cell": {"a": 8.833, "b": 10.671, "c": 9.035}, "sites": [["Tl", "4c", 0.1097, 0.25, 0.1088], ["Tl", "8d", 0.0673, 0.5499, 0.3064], ["As", "4c", 0.2198, 0.25, 0.5271], ["S", "4c", 0.1905, 0.25, 0.7694], ["S", "4c", 0.4934, 0.25, 0.0696], ["S", "8d", 0.1525, 0.5831, 0.966]], "relaxed_in": "PBEsol", "starting_structure": "a measured one from the Crystallography Open Database", "before_relaxation": {"space_group": "Pnma", "cell": {"a": 8.894, "b": 10.855, "c": 9.079}, "sites": [["Tl", "4c", 0.1163, 0.25, 0.1094], ["Tl", "8d", 0.0612, 0.5494, 0.3042], ["As", "4c", 0.2193, 0.25, 0.5256], ["S", "4c", 0.194, 0.25, 0.7662], ["S", "4c", 0.496, 0.25, 0.068], ["S", "8d", 0.1557, 0.5869, 0.9646]]}}, "values": {"volume_Å3_per_atom": 26.61, "density_g_per_cm3": 6.37, "formation_energy_eV_per_atom": -0.267, "band_gap_eV": 1.24, "least_direct_gap_eV": 1.3, "magnetic_order": "none"}, "measured": ["Measured at an unlisted temperature: a = 8.894 Å, b = 10.855 Å and c = 9.079 Å (Wilson et al., American Mineralogist 78, 1096, 1993; COD 9001566). The relaxed volume is 2.8% smaller. In the measured cell, the relaxed fractional coordinates put every atom within 0.06 Å of its measured place."], "notes_on_the_results": {"notes": ["Relaxed Tl₃AsS₄: space group Pnma, 32 atoms in the primitive cell, 26.61 Å³ per atom, 6.37 g/cm³", "Neighbours: Tl1 has 5 S at 3.00 to 3.41 Å and 2 Tl at 3.68 Å [2 more S at 3.80 Å]. Tl2 has 7 S at 3.04 to 3.45 Å and 1 Tl at 3.68 Å. As has 4 S (3 at 2.18 and 1 at 2.20 Å) [AsS₄ tetrahedron]. S1 has 1 As at 2.20 Å and 5 Tl (2 at 3.04, 1 at 3.15 and 2 at 3.20 Å). S2 has 1 As at 2.18 Å and 6 Tl at 3.08 to 3.45 Å. S3 has 1 As at 2.18 Å and 4 Tl at 3.00 to 3.44 Å. The shortest Tl–As distance is 3.64 Å.", "Formation energy: −0.267 eV per atom, from hcp Tl (space group P6_3/mmc), grey As (space group R-3m) and orthorhombic S₈ (space group Fddd).", "Magnetism: no moments survive from a start with parallel spins.", "Band gap (PBEsol): 1.24 eV, indirect, from the zone-boundary point k = (0, 0, 0.5) to a point near k = (0.25, 0, 0). The least direct gap is 1.30 eV, at a point near k = (0.03, 0, 0.27). Spin–orbit coupling, which is left out, may narrow this gap. In our tests on 202 insulators with thallium, pooled over methods from PBE and r²SCAN to hybrids and G₀W₀, it took 0.15 eV off the gap in the median, and up to 1.0. Here k is in the reciprocal axes of the conventional cell."]}, "run_times": {"this_calculation": ["The learned potential PET-MAD, first guess at the structure, which DFT may not use (32 atoms): 12 s on 4 vCPUs (Intel Xeon).", "VASP, PBEsol single point (32 atoms, 8 k-points, spin-polarised, light settings): 4.0 min on 32 vCPUs (AMD EPYC).", "The learned potential PET-OMat, finite-difference Hessian to precondition DFT's relaxation, 2 runs (32 atoms): 10 to 16 s each on 4 vCPUs (AMD EPYC).", "VASP, PBEsol relaxation, 2 runs (32 atoms): 7.2 min (8 k-points, 5 steps) and 9.8 min (36 k-points, 3 steps) on 32 vCPUs (Intel Xeon).", "VASP, PBEsol single point with band energies (32 atoms, 3×3×3 k-mesh, bands at 98 k-points): 22 min on 32 vCPUs (AMD EPYC).", "Together these used 23 vCPU-hours."]}}